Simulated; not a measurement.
{"formula": "InP", "space_group": "F-43m", "property": "point defect", "of": {"defect": "Se on P's site"}, "method": {"name": "r²SCAN+rVV10 supercell at one k-point, searched from several starting structures in PBEsol, corrected for its size, and set against HSE06's band edges, with the energies of the states that are stable or nearly so from a larger supercell of 128 atoms", "program": "VASP 6.6.1, with our DFT code for the band edges and the permittivity, and pydefect 0.10.1 for the correction", "known_error": "Twenty donors' levels were 0.15 eV from measured ones on average, but the seven deeper than 0.1 eV were 0.4 off and the worst 1.4; formation energies were 0.5 eV off for Schottky and Frenkel pairs, nearly all in halides, and a like calculation of neutral oxygen vacancies was 0.8 eV off; those tests had no larger supercell."}, "notes": ["Charges from +1 to −3 were calculated, in a supercell of 54 atoms whose images lie 12.5 Å apart. There, at one mean-value k-point, away from Γ, VASP relaxed 18 defect structures with PBEsol, and then, with r²SCAN+rVV10, the best at each charge that the defect held. A relaxation stops, often at its first step in the second functional, once it is predicted to gain under 4 meV more in the first or 8 meV in the second, and that gain is counted. One that runs out of steps may have up to 50 meV left. The size correction (after Kumagai and Oba) uses a static permittivity of 12.5.", "A DX centre isn't ruled out, since the search has missed that deep state of charge −1 in other such donors. Only the nearest neighbours are listed, so longer bonds may be left out."], "caution": "Some of these results are doubtful; see the notes after them.", "values": {"host_band_gap_eV": 1.42, "stable_charges": [1, 0], "further_charges_may_be_stable": true, "transition_levels": [{"charges": "+1/0", "above_valence_band_eV": 1.41, "below_conduction_band_eV": 0.01, "kind": "shallow donor"}], "formation_energy_with_fermi_level_at_valence_band_top_eV": {"+1": -0.78, "0": 0.63}, "formation_energy_with_fermi_level_in_mid_gap_eV": -0.07, "growth_for_these_energies": {"favours_the_defect": "most", "chemical_potentials_from_elements_at_0_K_eV": {"Se": -1.31, "P": -0.7}, "in_equilibrium_with": ["solid InSe from the Materials Project"]}}, "measured": ["Measured on InP (F-43m): defect level below the conduction band 7 meV (for Se, donor)."], "structure": {"cell": {"a": 5.886}, "sites": [["In", "4a", 0, 0, 0], ["P", "4c", 0.25, 0.25, 0.25]], "relaxed_in": "r²SCAN+rVV10", "starting_structure": "a measured one from the Crystallography Open Database"}, "ground_state": {"method": "r²SCAN+rVV10", "program": "our DFT code", "energy_above_hull_meV_per_atom": 0, "magnetic_order": "none"}, "notes_on_the_results": {"notes": ["Aligned by the mean electrostatic potential, HSE06's valence-band top lies 0.23 eV below r²SCAN+rVV10's, and its conduction-band bottom 0.12 eV above r²SCAN+rVV10's, whose gap is 1.06 eV with the supercell's settings. Unless it is said below, a deep level stays put while those edges move, so its depth changes by that edge's shift.", "With r²SCAN+rVV10, VASP also relaxed the states that are stable or nearly so in a larger supercell, of 128 atoms whose images lie 16.6 Å apart, and corrected them likewise. That changed their energies by −0.01 eV at +1. The results include those changes, while the structures and any other state's energy are the first cell's. Counting from the valence-band top, the first cell alone gave (+1/0) shallow, under 0.01 eV from the conduction-band bottom by a hydrogen-like model.", "The level (+1/0) is shallow: no deeper state of its electron was found by a search that began in PBEsol, and a hydrogen-like model with a calculated band mass of 0.097 free-electron masses binds it by under 0.01 eV.", "At a charge of +1, it has 4 In at 2.70 Å, where P had 4 In at 2.55 Å.", "With the Fermi level at the valence-band top, the formation energy is 3.67 eV at a charge of −1, 5.99 eV at −2 and 7.96 eV at −3. By these runs those charges are never stable, and in a larger cell the defect may not keep them.", "With the Fermi level less than 0.78 eV above the valence-band top its energy is below zero, so it would form until it had pushed the Fermi level back.", "The remaining notes are on the crystal's structure and ground state.", "At its size, the gap in r²SCAN+rVV10 is typically 20 to 40% too narrow, by our tests, and can be under half the real one."]}, "run_times": {"this_property": ["Our DFT code, r²SCAN single point, 2 runs (2 atoms): 2 s (6×6×6 k-mesh) and 3 s (9×9×9 k-mesh) on 4 vCPUs (Intel Xeon).", "Our DFT code, r²SCAN single point with band energies, 3 runs (2 atoms): from 4 s (7×7×7 k-mesh, bands at 4 k-points) to 7 s (6×6×6 k-mesh, bands at 45 k-points) on 4 vCPUs, summing to 17 s.", "Our DFT code, HSE06 single point with band energies (2 atoms, 7×7×7 k-mesh, bands at 2 k-points): 11 s on 16 vCPUs (AMD EPYC).", "Our DFT code, r²SCAN DFPT Γ-point phonons, permittivity and Born charges with their ground state (2 atoms, 432 k-points, 2,000-point k-mesh for the density and further k-points of its own for the field's response): 14 s on 4 vCPUs (AMD EPYC).", "pydefect, finite-size charge corrections, 21 runs: 2 to 3 s each on 4 vCPUs (Intel Xeon), summing to 44 s.", "Its runs, timed or not, include those on the perfect crystal, and any on an element, but not those behind its hull of competing phases."]}}